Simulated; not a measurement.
{"formula": "K3Na3MnBr8", "space_group": "R-3m", "property": "altermagnetism and spin splitting", "method": {"name": "r²SCAN+U+rVV10 (U = 1.7 eV on Mn)", "program": "dft", "known_error": "Its classing of a given order agreed with a second analysis for all 137 antiferromagnets in our tests, so it is as sure as the calculated order and structure."}, "notes": ["These values belong to the calculated collinear order, which may well not be the real one, and another order would have others.", "The remaining notes are on the crystal's structure and ground state.", "In our tests on five chlorides and bromides, the gap in r²SCAN with a U was up to 1.5 eV too narrow.", "r²SCAN+U+rVV10 can choose the wrong magnetic order, or give one to a crystal that really has none."], "caution": "The crystal's structure or ground state is in some doubt; see the notes after the results.", "values": {"is_altermagnet": false, "largest_spin_moment_within_a_sphere_μB": 4.6}, "structure": {"cell": {"a": 8.502, "c": 22.311}, "sites": [["K", "9d", 0.5, 0, 0.5], ["Na", "9e", 0.5, 0, 0], ["Mn", "3a", 0, 0, 0], ["Br", "6c", 0, 0, 0.2594], ["Br", "18h", 0.1542, 0.8458, 0.0687]], "relaxed_in": "r²SCAN+U+rVV10 (U = 1.7 eV on Mn)", "starting_structure": "a calculated one from the Alexandria database"}, "ground_state": {"method": "r²SCAN+U+rVV10", "program": "dft", "energy_above_hull_meV_per_atom": 28, "magnetic_order": "antiferromagnetic", "kind_of_order_is_decided_in_this_method": false}, "notes_on_the_results": {"notes": ["In the calculated order, spins are opposed in 2/3 of the Mn–Mn pairs at 8.50 Å and in 2/3 at 8.91 Å. The real crystal's pattern can be another.", "It isn't an altermagnet, since a translation takes one spin's atoms to the other's, which makes the two spins' bands the same at every k-point. None of the orders that were searched is one.", "The remaining notes are on the crystal's structure and ground state.", "The magnetic order is undecided, since the lowest states are too close to rank with confidence. The spins lie 8.5 Å or more apart and hardly couple, so they would be paramagnetic at all but the lowest temperatures.", "The gap depends on the order: in r²SCAN+U+rVV10 and on the same k-points, another state, with a net moment of 5.0 μB per formula unit, has a gap that is 0.16 eV narrower."]}}